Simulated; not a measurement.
{"formula": "Ti2NbZn3", "space_group": "P4/mmm", "property": "optical response and colour of a metal", "method": {"name": "r²SCAN", "program": "dft", "known_error": "In our tests on 21 metals, its reflectance near 633 nm missed the measured one by 4 percentage points in the median, but by 19 to 28 in copper, TiN and AuAl₂, and in an earlier test by 38 in VN."}, "notes": ["The spectrum is that of independent particles, without local fields or spin–orbit coupling. The free electrons' damping isn't calculated, but taken as 0.1 eV. The transitions between bands are smeared by 0.1 eV, and their lifetimes, which would smooth peaks and dips, are left out.", "A reflectance is a flat surface's at normal incidence, and the colour is that of its mirror reflection in daylight. They and ε are means over polarisations. The film is free-standing and has that mean ε, and the sunlight is AM1.5G. The sphere is far smaller than the wavelength, and a value for a range is a mean over photon energy. The dip is the lowest clear local minimum from 390 to 750 nm, and its place is only rough.", "These are the figures of the magnetic order that is given, and can change much with that order. The plasma energy and colour can be far off if the moments are false.", "The lowest plasmon is taken as the first energy at which ε₁ rises through zero with an ε₂ under 2, or under 5 if that zero is sharp. The strongest peak of energy loss can lie far higher. Over 8 eV ε₁ often grazes zero, so the plasmon can be many eV wide, and another zero could have counted. Its energy hasn't been tested against measurement.", "The remaining notes are on the crystal's structure and ground state.", "r²SCAN can give a metal moments that are too large, or that the real one lacks, and can choose the wrong order."], "caution": "The crystal's structure or ground state is in some doubt; see the notes after the results.", "structure": {"cell": {"a": 2.827, "c": 11.658}, "sites": [["Ti", "2g", 0, 0, 0.3344], ["Nb", "1a", 0, 0, 0], ["Zn", "1d", 0.5, 0.5, 0.5], ["Zn", "2h", 0.5, 0.5, 0.1701]], "relaxed_in": "r²SCAN", "starting_structure": "a calculated one from the Alexandria database"}, "values": {"unscreened_plasma_energy_of_free_electrons_eV": 4.73, "least_unscreened_plasma_energy_over_polarisations_eV": 3.13, "polarisation_of_plasmon_and_onset": "across c", "lowest_plasmon_eV": 15.57, "interband_onset_eV": null, "reflectance_percent": {"450 nm": 53, "550 nm": 50, "633 nm": 51, "650 nm": 51}, "permittivity_at_633_nm": {"ε1": 2.3, "ε2": 19}, "dip_in_reflectance": {"wavelength_nm": 550, "reflectance_percent": 50}, "interband_ε2": {"0.5 eV": 40, "0.75 eV": 24, "1 eV": 25, "1.25 eV": 22, "1.5 eV": 22, "2 eV": 18, "3 eV": 17, "5 eV": 5.2}, "colour_CIELAB": {"L*": 76, "a*": 1, "b*": -3, "C*": 3}, "sunlight_absorbed_by_an_opaque_piece_percent": 43, "daylight_through_a_10_nm_film_percent": 24, "width_of_hyperbolic_range_eV": 0.0, "absorption_of_a_small_sphere_in_water_um2_per_um3": {"400 to 700 nm": 14, "700 to 1350 nm": 6.1}, "mean_interband_ε2_from_800_to_2500_nm": 25}, "ground_state": {"method": "r²SCAN", "program": "dft", "energy_above_hull_meV_per_atom": 21, "magnetic_order": "antiferromagnetic", "kind_of_order_is_decided_in_this_method": false}, "notes_on_the_results": {"notes": ["The free electrons' plasma energy is 4.73 eV (5.4 across c and 3.1 along c). The plasmon is given for light polarised across c, where the crystal conducts best. That polarisation's ε₁ first rises through zero at 1.76 eV, but with an ε₂ of 17 that is too damped to count as a plasmon. The lowest zero that is sharp, or has little loss, is the plasmon at 15.57 eV.", "Up to 8 eV, the mean ε₂ of the transitions between bands has a local peak of 11 at 6.2 eV. For light polarised across c, the ε₂ of the transitions between bands is already over 1 at 0.3 eV, the lowest energy that is looked at, so no onset is given. A clear window, in which it stays under 1 just above the plasmon, is looked for only where the plasmon lies under 5 eV.", "At 633 nm, depending on the polarisation, it reflects 49% across c and 55% along c, a contrast of 6 points.", "Between 0.5 and 5 eV, a small sphere of it in water absorbs with its most prominent peak at 4.60 eV, where its cross-section for each volume is 68 μm² per μm³ and ε is −1.1 + 4.5i. The sphere's plasmon needs ε₁ near −3.5 and a small ε₂.", "From 0.65 eV to 1.75 eV, ε₁ is negative for one polarisation and positive for another, and that is the widest of several such stretches. But to count as hyperbolic it has to be larger in size than ε₂ in both, and no such range is 0.05 eV wide. Within that stretch it comes nearest at 0.86 eV, where ε is −23 + 25i across c and 9.6 + 31i along c.", "The remaining notes are on the crystal's structure and ground state.", "The magnetic order is undecided, since the lowest states are too close to rank with confidence."]}, "run_times": {"this_property": ["r²SCAN single point with independent-particle optics (12 atoms, 648 k-points, 163 bands, k·p interpolation between the k-points, spin-polarised): 1.9 min on 16 vCPUs (AMD EPYC)."]}}